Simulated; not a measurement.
{"formula": "BaLaGa3O7", "space_group": "Cmm2", "property": "lattice thermal conductivity", "of": {"temperature_K": 600}, "method": {"name": "the phonons' Boltzmann equation with three-phonon, four-phonon and isotope scattering, and wave-like tunnelling between branches, on forces from r²SCAN", "program": "The DFT code, phono3py 4.13 and FourPhonon 1.3, with our own scripts for the force constants", "known_error": "In our tests near 300 K, some in PBEsol, crystals that were too anharmonic for this method or had imaginary modes came out at 0.3 to 4 times the measured value."}, "notes": ["The crystal is taken as perfectly ordered, and any mixing of its elements on one kind of site, as in a solid solution, would usually lower the conductivity, and greatly if their masses differ widely.", "An element's sites are numbered in the order in which the structure lists them.", "Wavevectors q are in the reciprocal axes of the conventional cell.", "The remaining notes are on the crystal's structure and ground state.", "The gap in r²SCAN is typically 20 to 30% too narrow, by our tests."], "caution": "Some of these results are doubtful; see the notes after them.", "values": {"conductivity_W_per_m_K": null}, "structure": {"cell": {"a": 11.473, "b": 11.628, "c": 5.42}, "sites": [["Ba", "4e", 0, 0.1625, 0], ["La", "4d", 0.3384, 0, 0.0168], ["Ga", "4c", 0.25, 0.25, 0.498], ["Ga", "4d", 0.1488, 0, 0.4743], ["Ga", "4e", 0, 0.3609, 0.5368], ["O", "2a", 0, 0, 0.3565], ["O", "2b", 0, 0.5, 0.7061], ["O", "4d", 0.1596, 0, 0.8051], ["O", "4e", 0, 0.3748, 0.2037], ["O", "8f", 0.1274, 0.2955, 0.6927], ["O", "8f", 0.2166, 0.123, 0.3021]], "relaxed_in": "r²SCAN", "starting_structure": "a calculated one from the Alexandria database"}, "ground_state": {"method": "r²SCAN", "program": "dft", "energy_above_hull_meV_per_atom": 0, "magnetic_order": "none"}, "notes_on_the_results": {"notes": ["The conductivity isn't settled, since at 600 K the calculated widths of its phonons are on average 8.4% of their frequencies, and we trust this perturbation theory only up to 8%. The fitted force constants give no imaginary phonon.", "The solution itself came to 1.18 W/(m K), as a mean over directions. That and the figures below may be far off, and count as no values. In our tests, crystals that were too anharmonic mostly came out at 0.4 to 0.9 times their measured conductivities, but CuI at 4 times. The force constants were fitted to the forces in 70 randomly displaced supercells, with Born charges found by perturbation theory with r²SCAN.", "By direction, the solution came to 1.28 W/(m K) along a, 1.19 along b and 1.08 along c.", "The heat capacity is 2.56 MJ/(m³ K). In displacements as large as classical thermal motion's, the cubic forces are 25% of the harmonic ones. The strongest bonds set that figure, which says little of a loosely held atom. Over all the modes, most of which carry little heat, the phonons' widths are on average 8.4% of their frequencies. Four-phonon collisions make 28% of the scattering of those that carry the heat.", "Half of the heat is carried by phonons below 50 cm⁻¹, and nine tenths below 369, in a spectrum that reaches 821. Half is carried by free paths of over 6.3 nm, in modes that hold 0.55% of the heat capacity. Half is carried by phonons that are faster than 2.5 km/s, and half by those that live longer than 2.0 ps. These medians follow whichever modes still carry the heat, so more scattering can raise them.", "By frequency, in steps of 100 cm⁻¹ from zero, the shares of the heat are 68, 11, 5, 8, 1 and 3%, with 4% above 600. By branch, counted from the lowest at each wavevector, the first 6 carry 15, 32, 10, 6, 3 and 1%, and the other 66 together 34%.", "These are the 8 modes with the largest shares of the heat on this mesh of 162 wavevectors, each with its number of equivalent wavevectors, its frequency, speed and lifetime, and their joint share: branch 3 at q = (0, 0, 1/9), ×2, 37 cm⁻¹, 5.3 km/s, 8.2 ps, 7.2%; branch 2 at q = (0, 1/3, 1/9), ×4, 34 cm⁻¹, 2.8 km/s, 10 ps, 6.2%; branch 1 at q = (1/3, 0, 0), ×2, 26 cm⁻¹, 2.6 km/s, 12 ps, 4.5%; branch 2 at q = (1/3, 0, 1/9), ×4, 35 cm⁻¹, 2.8 km/s, 6.2 ps, 3.9%; branch 2 at q = (1/3, 0, 0), ×2, 28 cm⁻¹, 2.9 km/s, 8.1 ps, 3.6%; branch 2 at q = (0, 0, 1/9), ×2, 20 cm⁻¹, 2.8 km/s, 14 ps, 3.5%; branch 2 at q = (0, 1/3, 0), ×2, 26 cm⁻¹, 2.5 km/s, 10 ps, 3.2%; branch 2 at q = (1/3, 1/3, 1/9), ×8, 44 cm⁻¹, 2.4 km/s, 3.1 ps, 2.6%. The modes nearest Γ also stand for the longer waves that the mesh misses, so their shares, and those of the lowest frequencies, depend on the mesh. The four-phonon rates are sampled at random, so the lifetime and share of a mode that is scattered mostly that way can be far off.", "It would be 26% higher without four-phonon scattering, the same with one isotope of each element, and the same by relaxation times, which treat every collision as resisting the flow. Tunnelling between modes gives 52% of it, or 0.61 W/(m K), which is left out of the shares of the heat above. Our own correction for the longest sound waves, which phono3py's mesh samples poorly, gives 9% of the conductivity. In grains of 100 nm, whose walls scatter every phonon, it is 1.12 W/(m K), or 95% as much. That includes 0.61 W/(m K) of tunnelling, which was calculated again with the walls' scattering added to the modes' widths. Of the heat in those grains, tunnelling aside, half is carried below 56 cm⁻¹ and nine tenths below 380, and the lowest three branches carry 52%. With tunnelling, the conductivity within such a grain is 1.21 W/(m K) along a, 1.15 along b and 0.98 along c. Tunnelling isn't calculated again for the mean values without four-phonon scattering and with one isotope of each element, but is held at 0.61 W/(m K).", "By the fitted force constants, the lowest optical mode at Γ is 54 cm⁻¹, with 62% of its kinetic energy on La and 22% on Ba; and the lowest mode of the waves that double the cell, at q = (1, 0, 1/2), is 41 cm⁻¹, with 43% of its kinetic energy on O (25% on O5), 35% on La and 19% on Ga (13% on Ga2). A mode can be low because its atoms are heavy, so these shares needn't show which atom is held most loosely.", "At 600 K its phonons are strongly damped. Heat then also shifts their frequencies, which is left out, and can change the value by a third or more.", "A separate calculation of its harmonic spectrum, by frozen waves, found no imaginary mode at its own wavevectors."]}, "run_times": {"this_property": ["Drawing of randomly displaced supercells: 3 s on 4 vCPUs (AMD EPYC).", "r²SCAN single point, 74 runs: from 7 s (72 atoms, 4 k-points) to 37 s (120 atoms, 2×2×2 k-mesh) on 16 vCPUs (AMD EPYC), summing to 19 min.", "r²SCAN DFPT permittivity and Born charges with their ground state (24 atoms, 24 k-points, further k-points of its own for the field's response): 22 s on 16 vCPUs (AMD EPYC).", "phono3py and FourPhonon, phonon Boltzmann transport with three-phonon scattering and randomly sampled four-phonon processes, after a fit of force constants to given forces (24 atoms, 162 three-phonon q-points): 5.5 min on 16 vCPUs (AMD EPYC).", "Together these used 6.7 vCPU-hours."]}}